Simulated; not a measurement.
{"material": "amorphous Ge₉Se₈₃S₈", "family": "infrared chalcogenide glasses", "design": {"base": "Se", "second": "S", "second_percent": 8, "third": "Ge", "third_percent": 9, "fourth": null, "fourth_percent": 0}, "nominal_atomic_percent": {"Ge": 9.0, "S": 8.0, "Se": 83.0}, "method": "One cell of this glass, which learned potentials quenched from the melt and DFT then relaxed. One cell's values scatter about the glass's. The melts were cooled under a load, which was chosen to bring six trial glasses near their measured densities. So fast a quench leaves more disorder than a real glass has, and the composition may really crystallise or unmix. VASP then calculated the cells in r²SCAN+rVV10 at one k-point, without spin. A learned potential proposes how the ions follow a strain or a field, and directions in which it slides are pinned. That can leave one cell's modulus a fifth too high. The moduli are Voigt's averages, an upper bound. Neighbours are counted within 0.4 Å of the sum of their covalent radii but not across four-membered rings, and their means are over the atoms. The mean bond length averages each kind of bond's median. The formation energy is from the elements' crystals and molecules, with no correction. The electrons' responses are plain r²SCAN's. The spectrum is of independent electrons on a finer mesh, with the empty bands raised by HSE06's shift. Tauc's line is fitted where α is 100,000 to 400,000 per cm. The index is at 1550 nm, from that spectrum alone. The index leaves out the defects' absorption, below the Tauc gap or under 0.25 eV in r²SCAN. A nearly gapless cell's index can be a fifth from the others'.", "check_against_measurements": {"summary": "Against measurements on chalcogenide films and glasses, this method's mean error, and its root-mean-square error in a change, were: density 3% low and 4% (32 cases, and 1 with no value); Young's modulus 14% low and 20% (32 cases); index 7% high and 11% (18 cases); dielectric constant κ 4% high and 24% (8 cases, and 2 with no value); Tauc gap 22% low and 29% (27 cases). Over amorphous materials of all sorts, they were 1% high and 2% for 50 bond lengths, and 1% high and 13% for 53 coordination numbers. Between like materials the Tauc gap did no better than predicting no change. There were too few cases to judge dielectric constant κ. No formation energy or thermal conductivity was compared.", "properties": {"density": {"bar": "met", "least_change_taken_as_resolved": "10%"}, "Young's modulus": {"bar": "missed, with an error in a change of 20%, against a bar of 13% and 44% for predicting no change", "least_change_taken_as_resolved": "22%"}, "refractive index": {"bar": "missed, with an error in a change of 11%, against a bar of 3.5% and 22% for predicting no change", "least_change_taken_as_resolved": "13%"}, "mean bond length": {"bar": "missed, with an error in a change of 2.7% among films, against a bar of 2% and 22% for predicting no change", "least_change_taken_as_resolved": "4%"}, "mean coordination number": {"bar": "missed, with an error in a change of 13% (15% among films), against a bar of 10% and 69% for predicting no change", "least_change_taken_as_resolved": "17%"}}, "failed": {"Tauc gap, between like materials": "an error in a change of 29%, against a bar of 9% and 24% for predicting no change"}}, "atoms_in_the_cell": {"Ge": 9, "S": 8, "Se": 83}, "density_g_per_cm3": 3.909, "youngs_modulus_gpa": 9.365, "mean_coordination": 2.18, "mean_bond_length_angstrom": 2.342, "formation_energy_ev_per_atom": 0.008, "static_dielectric_constant": 6.923, "refractive_index": 2.43, "bulk_modulus_gpa": 8.621, "shear_modulus_gpa": 3.55, "electronic_dielectric_constant": 5.874, "hse06_gap_between_levels_at_gamma_ev": 2.062, "failures": [], "structure_from_the_learned_potential": {"cubic_cell_side_angstrom": 14.591, "positions_angstrom": {"Ge": [[12.258, 3.076, 9.949], [11.539, 0.212, 12.117], [11.649, 2.396, 0.214], [11.804, 9.76, 9.24], [14.256, 3.78, 7.172], [12.296, 14.279, 2.327], [4.686, 7.825, 4.43], [12.502, 4.995, 12.329], [10.885, 11.766, 4.004]], "S": [[3.077, 3.937, 12.45], [11.887, 12.63, 12.355], [12.959, 1.23, 13.456], [6.519, 11.736, 10.843], [3.412, 5.355, 8.875], [7.742, 11.614, 2.59], [10.812, 4.446, 10.965], [12.121, 3.465, 7.768]], "Se": [[3.854, 7.711, 2.161], [7.297, 13.324, 1.315], [8.482, 2.018, 7.819], [9.283, 0.849, 12.539], [11.976, 4.721, 0.032], [11.17, 11.298, 1.691], [0.013, 6.129, 7.29], [12.386, 2.058, 2.411], [11.997, 5.313, 4.5], [2.849, 9.158, 11.654], [0.416, 4.956, 1.888], [6.275, 2.683, 13.158], [8.519, 9.686, 6.832], [14.196, 2.883, 4.978], [3.018, 7.406, 6.044], [0.992, 14.036, 9.79], [8.565, 12.231, 4.546], [5.927, 0.649, 12.046], [5.203, 4.579, 9.898], [12.087, 13.713, 4.618], [5.649, 10.016, 13.778], [9.932, 12.088, 11.365], [3.975, 0.594, 10.733], [6.373, 5.105, 7.821], [10.421, 13.481, 1.077], [11.151, 7.772, 8.05], [9.818, 1.526, 5.992], [1.296, 2.537, 8.374], [1.636, 9.303, 5.663], [4.626, 10.83, 1.169], [5.051, 14.426, 4.946], [2.35, 13.784, 13.349], [7.839, 3.098, 3.233], [5.406, 6.118, 1.307], [8.86, 7.771, 8.281], [8.477, 1.041, 4.121], [14.241, 13.124, 1.55], [7.273, 6.656, 2.574], [1.838, 2.771, 4.226], [9.401, 1.618, 0.177], [2.34, 4.879, 3.363], [7.966, 10.114, 14.121], [14.171, 8.689, 2.435], [0.553, 13.218, 11.98], [8.779, 7.962, 0.116], [8.546, 4.405, 7.968], [14.194, 3.785, 11.14], [6.386, 9.562, 10.39], [11.928, 12.025, 8.433], [1.347, 13.821, 4.903], [4.729, 0.878, 8.528], [5.607, 9.986, 4.59], [2.986, 3.814, 7.361], [7.874, 3.742, 11.769], [0.479, 7.068, 0.981], [6.382, 6.187, 4.75], [9.273, 6.954, 12.661], [7.29, 6.023, 11.746], [6.205, 9.941, 6.868], [11.809, 9.87, 5.041], [1.557, 1.247, 14.344], [14.107, 9.344, 9.726], [5.543, 3.167, 3.879], [4.885, 13.145, 1.061], [10.254, 9.822, 11.095], [7.258, 12.844, 9.094], [1.464, 9.786, 3.393], [1.871, 5.718, 12.739], [4.732, 1.19, 2.954], [13.11, 7.257, 12.416], [4.193, 9.007, 9.732], [5.258, 13.253, 7.93], [10.594, 8.475, 3.505], [1.132, 14.554, 2.65], [3.274, 2.794, 14.376], [13.978, 7.084, 10.182], [1.23, 12.143, 8.447], [11.847, 0.755, 9.854], [10.02, 6.645, 4.779], [3.468, 7.469, 13.137], [13.741, 6.706, 5.108], [3.436, 12.76, 4.736], [13.863, 12.185, 7.115]]}}, "structure_relaxed_by_dft": {"cubic_cell_side_angstrom": 14.691, "positions_angstrom": {"Ge": [[12.447, 3.029, 10.109], [11.789, 0.161, 12.186], [11.847, 2.389, 0.193], [11.766, 9.896, 9.377], [14.335, 3.837, 7.259], [12.334, 14.329, 2.31], [4.684, 7.853, 4.488], [12.707, 4.974, 12.474], [10.902, 11.789, 3.931]], "S": [[3.103, 3.994, 12.325], [12.09, 12.666, 12.466], [13.179, 1.248, 13.526], [6.68, 11.885, 10.965], [3.434, 5.505, 8.768], [7.78, 11.635, 2.549], [10.958, 4.189, 11.312], [12.226, 3.513, 7.946]], "Se": [[3.805, 7.692, 2.222], [7.284, 13.365, 1.311], [8.706, 2.079, 8.009], [9.531, 0.876, 12.496], [12.313, 4.707, 0.102], [11.16, 11.369, 1.608], [14.62, 6.214, 7.343], [12.449, 2.007, 2.436], [12.007, 5.358, 4.602], [3.078, 9.194, 11.545], [0.451, 4.801, 1.833], [6.477, 2.838, 13.323], [8.516, 9.77, 6.861], [14.171, 2.926, 5.074], [2.914, 7.546, 6.049], [1.238, 14.298, 9.859], [8.596, 12.227, 4.515], [6.094, 0.721, 12.445], [5.128, 4.625, 9.904], [12.115, 13.715, 4.597], [5.72, 10.067, 13.802], [9.99, 12.189, 11.774], [4.158, 0.693, 11.098], [6.403, 5.039, 7.863], [10.479, 13.576, 1.009], [11.123, 7.94, 8.11], [9.927, 1.687, 6.062], [1.387, 2.634, 8.34], [1.639, 9.471, 5.53], [4.669, 10.787, 1.103], [4.949, 14.479, 4.881], [2.24, 14.227, 13.595], [7.775, 2.933, 3.197], [5.32, 6.056, 1.391], [8.836, 7.9, 8.377], [8.487, 1.014, 4.331], [14.296, 13.21, 1.539], [7.225, 6.644, 2.576], [1.718, 2.729, 4.324], [9.585, 1.67, 0.019], [2.283, 4.793, 3.408], [8.034, 10.033, 14.264], [14.189, 8.486, 2.385], [0.607, 13.587, 12.072], [8.73, 7.831, 0.029], [8.606, 4.459, 8.18], [14.401, 3.858, 11.193], [6.684, 9.707, 10.513], [11.803, 12.152, 8.535], [1.304, 13.731, 4.993], [5.003, 1.097, 8.935], [5.661, 9.999, 4.528], [2.974, 3.978, 7.248], [7.683, 3.815, 11.488], [0.513, 6.931, 0.923], [6.381, 6.19, 4.757], [9.307, 6.915, 12.644], [7.294, 6.104, 11.682], [6.226, 10.187, 6.814], [11.929, 9.879, 4.863], [1.543, 1.62, 14.557], [14.082, 9.446, 9.836], [5.479, 3.073, 3.785], [4.886, 13.119, 1.09], [10.286, 9.927, 11.286], [7.395, 12.977, 9.195], [1.349, 9.715, 3.231], [1.98, 5.832, 12.736], [4.572, 1.134, 2.878], [13.169, 7.272, 12.514], [4.553, 9.06, 9.724], [5.399, 13.612, 8.127], [10.566, 8.458, 3.491], [0.996, 14.597, 2.814], [3.416, 2.952, 14.266], [13.916, 7.164, 10.221], [1.049, 12.27, 8.717], [12.178, 0.686, 9.923], [10.075, 6.717, 4.93], [3.578, 7.549, 13.132], [13.839, 6.686, 5.14], [3.434, 12.73, 4.75], [13.822, 12.363, 7.344]]}}, "run_times": ["melt and quench on a learned NEP in LAMMPS, and an anneal on PET-MAD-S 1.6, 6 runs (100 atoms): 1,056 to 1,418 s each on 4 vCPUs (AMD EPYC).", "r²SCAN+rVV10 relaxation in VASP, 6 runs (100 atoms): 509 to 3,985 s each on 16 vCPUs (AMD EPYC).", "r²SCAN response to a field in VASP, 4 runs (100 atoms): 1,487 to 2,286 s each on 16 vCPUs (AMD EPYC, Intel Xeon).", "r²SCAN+rVV10 force constants in VASP, 4 runs (100 atoms): 617 to 950 s each on 16 vCPUs (AMD EPYC, Intel Xeon).", "r²SCAN+rVV10 elastic constants in VASP, 6 runs (100 atoms): 928 to 2,068 s each on 16 vCPUs (AMD EPYC, Intel Xeon).", "HSE06 levels in VASP, 4 runs (100 atoms): 183 to 237 s each on 16 vCPUs (Intel Xeon).", "r²SCAN optical spectrum in VASP, 4 runs (100 atoms): 468 to 671 s each on 16 vCPUs (AMD EPYC, Intel Xeon)."]}